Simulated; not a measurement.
{"formula": "RaAc2F8", "space_group": "C2/m", "property": "relaxed structure and formation energy", "method": {"name": "r²SCAN", "program": "dft", "known_error": "On oxides and halides in our tests, it missed measured formation enthalpies by 0.07 eV per atom and volumes by 1% on average."}, "notes": ["A learned potential took the relaxation's first steps, and DFT finished it. No distortion of lower symmetry was looked for, except any that an order of spins or orbitals brings, so the crystal may be unstable against one.", "The values with spin–orbit coupling rest on a further run, with no atom moved. All the others leave it out.", "The hull is built from a list of measured and predicted phases of these elements, in the same method. Most of those were relaxed by a learned potential and then loosely by DFT, which in a few left the potential's cell as it was.", "A label such as F1 counts that element's sites, in the structure's order.", "The formation energy is relative to bcc Ra, fcc Ac and F₂ molecules.", "Our list of phases has no other structure of this formula, so none was compared.", "Nearly all the compounds of Ra from which the hull is built are copies of like elements' compounds, so a missing competing phase is likelier than usual.", "Radium and actinium have no stable isotopes, so this crystal is radioactive.", "The gap of a halide in r²SCAN is typically 25 to 35% too narrow, by our tests."], "structure": {"cell": {"a": 7.603, "b": 11.447, "c": 4.569, "beta": 101.77}, "sites": [["Ra", "2a", 0, 0, 0], ["Ac", "4h", 0, 0.3233, 0.5], ["F", "4g", 0, 0.243, 0], ["F", "4i", 0.3754, 0, 0.2032], ["F", "8j", 0.1852, 0.1363, 0.5641]], "relaxed_in": "r²SCAN", "before_relaxation": {"source": "a guess, made by putting other elements into another crystal's structure, with its cell estimated from like compounds, by learned potentials and a fit to DFT's volumes", "space_group": "C2/m", "cell": {"a": 7.619, "b": 11.527, "c": 4.543, "beta": 100.84}, "sites": [["Ra", "2a", 0, 0, 0], ["Ac", "4h", 0, 0.3253, 0.5], ["F", "4g", 0, 0.2471, 0], ["F", "4i", 0.3768, 0, 0.2076], ["F", "8j", 0.1838, 0.1386, 0.5598]]}}, "values": {"formation_energy_eV_per_atom": -4.387, "energy_above_hull_meV_per_atom": 52, "cohesive_energy_eV_per_atom": 5.8, "band_gap_eV": 7.18, "gap_is_direct": false, "least_direct_gap_eV": 7.2, "density_g_per_cm3": 7.1, "volume_Å3_per_atom": 17.7, "magnetic_order": "none", "formation_energy_with_spin_orbit_eV_per_atom": -4.383, "band_gap_with_spin_orbit_eV": 7.08, "least_direct_gap_with_spin_orbit_eV": 7.09, "dimensions_of_bonding": 3, "is_polar": false, "nearest_neighbours_Å": {"Ac–F": 2.46, "Ra–F": 2.78}, "neighbours": {"Ra": "12 F at 2.78 to 3.10 Å [RaF₁₂ cuboctahedron]", "Ac": "8 F (2 at 2.46, 4 at 2.51 and 2 at 2.55 Å)", "F1": "2 Ac at 2.46 Å (136° apart) and 1 Ra at 2.78 Å", "F2": "2 Ac at 2.51 Å (107° apart) and 1 Ra at 2.82 Å", "F3": "2 Ac at 2.51 and 2.55 Å (110° apart) and 2 Ra at 3.09 and 3.10 Å"}, "lowest_mixture_of_other_formulas": [{"formula": "AcF3", "space_group": "P6_3cm", "share_of_atoms": 0.727, "formation_energy_eV_per_atom": -4.577, "structure_is_by_analogy": true}, {"formula": "RaF2", "space_group": "Fm-3m", "share_of_atoms": 0.273, "formation_energy_eV_per_atom": -4.072}], "energy_above_that_mixture_meV_per_atom": 52}, "notes_on_the_results": {"notes": ["Through its 12 F, Ra shares faces with 2 Ra and 4 Ac, edges with 4 Ac, and corners with 4 Ac. Through its 8 F, Ac shares faces with 2 Ra, edges with 2 Ra and 3 Ac, and corners with 2 Ra and 2 Ac.", "The relaxed crystal is itself among the listed phases, one built by analogy with a form of BaY₂F₈.", "No moments survive from a start with parallel spins.", "The band gap is indirect, from the zone-boundary point k = (0, 1, 0) to Γ. The least direct gap lies at Γ. Here k is in the reciprocal axes of the conventional cell."]}, "run_times": {"relaxation_and_ground_state": ["The learned potential PET-MAD, first guess at the structure, which DFT may not use (11 atoms): 14 s on 4 vCPUs (AMD EPYC).", "r²SCAN single point, 3 runs (11 atoms): from 17 s (36 k-points) to 61 s (54 k-points, spin-polarised) on 4 vCPUs (Intel Xeon), summing to 2.0 min.", "r²SCAN relaxation (11 atoms, 54 k-points, 7 steps): 61 s on 4 vCPUs (Intel Xeon).", "r²SCAN single point with band energies, 2 runs (11 atoms, 54 k-points): 23 s (bands at 10 k-points) and 43 s (bands at 90 k-points) on 4 vCPUs (Intel Xeon).", "r²SCAN+SOC single point with band energies (11 atoms, 36 k-points, bands at 12 k-points): 48 s on 16 vCPUs (Intel Xeon).", "Together these used 30 vCPU-minutes."]}}